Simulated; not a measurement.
{"formula": "Na3VSi4O11·H2O", "space_group": "P-1", "property": "magnetic ground state among collinear orders", "method": {"name": "r²SCAN+U (U = 1 eV on V)", "program": "dft", "known_error": "On oxides and halides with a U in our tests, it told rightly whether a magnet has a net moment or is an antiferromagnet in 158 of 184, missed measured ordered moments by 0.3 μB on average, and gave an order to 10 of 11 that really have none. Its competing phases and elements may have used any of our builds. Put on one zero, their energies agreed within 0.13 meV per atom in nine of ten, but about one magnetic run in fifty ended in another state."}, "notes": ["The moments are spins alone, and a site's is that within a sphere whose radius is about 0.4 of its atom's shortest bond.", "A label such as V1 counts that element's sites, in the structure's order.", "In our tests on oxides, the gap in r²SCAN with a U missed measured ones by 0.5 eV on average, and was about as often too wide as too narrow."], "caution": "Some of these results are doubtful; see the notes after them.", "structure": {"cell": {"a": 7.501, "b": 8.684, "c": 9.051, "alpha": 62.6, "beta": 83.56, "gamma": 88.32}, "sites": [["Na", "2i", 0.1324, 0.6015, 0.1761], ["Na", "2i", 0.1584, 0.1477, 0.5769], ["Na", "2i", 0.354, 0.2613, 0.8735], ["V", "1a", 0, 0, 0], ["V", "1e", 0.5, 0.5, 0], ["H", "2i", 0.2979, 0.524, 0.4636], ["H", "2i", 0.3987, 0.436, 0.3617], ["Si", "2i", 0.1019, 0.2528, 0.1709], ["Si", "2i", 0.2364, 0.9085, 0.3049], ["Si", "2i", 0.2801, 0.7092, 0.6796], ["Si", "2i", 0.3854, 0.907, 0.8461], ["O", "2i", 0.0577, 0.2128, 0.0223], ["O", "2i", 0.0696, 0.6645, 0.761], ["O", "2i", 0.1023, 0.8378, 0.2253], ["O", "2i", 0.1391, 0.0654, 0.3381], ["O", "2i", 0.2332, 0.0326, 0.8629], ["O", "2i", 0.2694, 0.3816, 0.1213], ["O", "2i", 0.2815, 0.7503, 0.484], ["O", "2i", 0.2869, 0.431, 0.434], ["O", "2i", 0.346, 0.8886, 0.6779], ["O", "2i", 0.4084, 0.5518, 0.7693], ["O", "2i", 0.4001, 0.7178, 0.9991], ["O", "2i", 0.4256, 0.9846, 0.1894]], "relaxed_in": "r²SCAN+U (U = 1 eV on V)", "starting_structure": "a measured one from the Crystallography Open Database"}, "values": {"magnetic_order": "ferromagnetic", "kind_of_order_is_decided_in_this_method": false, "net_moment_μB_per_formula_unit": 2.0, "magnetisation_T": 0.09, "site_moments_μB": {"V1": 1.55, "V2": 1.54}, "list_of_orders": [{"order": "parallel spins", "energy_meV_per_magnetic_atom": 0}, {"order": "spins opposed in none of the V1–V2 pairs at 5.65 Å, none at 5.82 Å and all at 8.49 Å", "energy_meV_per_magnetic_atom": 0.0}, {"order": "spins opposed in all of the V1–V2 pairs at 5.65 Å, none at 5.82 Å and all at 8.49 Å", "energy_meV_per_magnetic_atom": 0.4}, {"order": "spins opposed in all of the V1–V2 pairs at 5.65 Å, none at 5.82 Å and none at 8.49 Å", "energy_meV_per_magnetic_atom": 0.4}]}, "ground_state": {"method": "r²SCAN+U", "program": "dft", "energy_above_hull_meV_per_atom": 4}, "notes_on_the_results": {"notes": ["By their coarse meshes of k-points, the list's energies can be several meV off.", "The lowest orders that were compared lie within 1 meV per magnetic atom of each other, so in this method the crystal would order only below about 10 K, if at all, unless other pairs of spins couple more strongly.", "The magnetic order is undecided, since the lowest states are too close to rank with confidence. One of them has opposed spins and no net moment, and the values are for another.", "This is the lowest state found from ten collinear starts. The list's distances and energies, per V, are from rougher runs with fewer k-points, on the structure relaxed from parallel spins. With the full k-points, and relaxed only where that promised a gain, the best other state lies within 0.1 meV per V of it. The list leaves out further states, from +0.6 up.", "The electrons with a U may settle in several states, and this is the lowest that a search found in this cell."]}}